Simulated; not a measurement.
{"formula": "Ti2Ni2GaSb", "space_group": "I-42d", "property": "dielectric response", "method": {"name": "r²SCAN perturbation theory, at 0 K", "program": "dft"}, "notes": ["In our tests on crystals that have gaps under 1.5 eV and no Pb or Bi, the electronic permittivity was up to 40% off.", "The indices and the reflectance, at normal incidence, hold well below the gap and above the vibrations, and the polarisability is by Clausius and Mossotti's relation. A single permittivity is a mean over directions, and the single index and the reflectance follow from the mean electronic permittivity. The principal indices are listed lowest first, and the birefringence is their spread.", "Tensors have x along a and y in the plane of a and b, and a Born tensor is that of the atom at its site's listed position, with a row for each direction of the field.", "The listed frequencies are harmonic, at Γ and transverse, with each degenerate set given once. Stability away from Γ wasn't calculated.", "The static permittivity is for a cell that keeps its shape, so it leaves out any part from a piezoelectric strain.", "The values leave out spin–orbit coupling.", "The remaining notes are on the crystal's structure and ground state.", "In an intermetallic compound, boride, carbide or silicide of a transition metal, the gap in r²SCAN can be too wide as well as too narrow."], "caution": "Some of these results are doubtful; see the notes after them.", "structure": {"cell": {"a": 5.783, "c": 11.537}, "sites": [["Ti", "8c", 0, 0, 0.2422], ["Ni", "8d", 0.2453, 0.25, 0.125], ["Ga", "4a", 0, 0, 0], ["Sb", "4b", 0, 0, 0.5]], "relaxed_in": "r²SCAN", "starting_structure": "a calculated one from the Open Quantum Materials Database"}, "values": {"static_permittivity": 28.5, "electronic_permittivity": 21.5, "ionic_permittivity": 7.0, "refractive_index": 4.64, "principal_refractive_indices": [4.638, 4.638, 4.64], "birefringence": 0.002, "reflectance_below_the_gap": 0.416, "electronic_polarisability_Å3_per_formula_unit": 20.1, "static_permittivity_tensor": [[28.5, 0, 0], [0, 28.5, 0], [0, 0, 28.6]], "electronic_permittivity_tensor": [[21.5, 0, 0], [0, 21.5, 0], [0, 0, 21.5]], "born_charges_e": [{"site": "Ti", "mean": 2.87, "tensor": [[3.04, 0.49, 0], [0.5, 2.71, 0], [0, 0, 2.85]]}, {"site": "Ni", "mean": -4.02, "tensor": [[-4.04, 0, 0], [0, -4.02, -0.03], [0, -0.34, -4.01]]}, {"site": "Ga", "mean": 0.96, "tensor": [[1.0, 0.09, 0], [-0.09, 1.0, 0], [0, 0, 0.89]]}, {"site": "Sb", "mean": 1.35, "tensor": [[1.31, -0.15, 0], [0.15, 1.31, 0], [0, 0, 1.43]]}], "infrared_active_frequencies_cm-1": [122, 134, 143, 154, 189, 212, 222, 231, 242, 250, 260, 273, 291, 297], "permittivity_that_each_adds": [0.01, 0.0, 0.0, 0.03, 0.18, 0.06, 0.15, 0.38, 0.63, 0.52, 2.75, 1.32, 0.4, 0.56], "other_optical_frequencies_cm-1": [124, 164, 218, 221, 236, 245, 250, 259, 280], "highest_polar_longitudinal_frequency_cm-1": 314}, "ground_state": {"method": "r²SCAN", "program": "dft", "energy_above_hull_meV_per_atom": 0, "magnetic_order": "none"}, "notes_on_the_results": {"notes": ["The k-mesh may be coarse for the vibrations. It wasn't refined further, since a small error in their forces would change the static permittivity by under 4%.", "The least direct gap is only 0.63 eV in r²SCAN, whose gaps are usually too narrow, so the electronic permittivity and the figures that grow with it may be too large. In our tests r²SCAN's ε∞ was 7% above measurement in GaAs, but 29% in Cu₂O, whose band edge has d states.", "Of the 7.00 that the ions add to the mean permittivity, 2.75 comes from the vibration at 260 cm⁻¹ (kinetic energy 53% Ni, 32% Ti and 12% Sb), 1.32 from that at 273 cm⁻¹ (60% Ni and 33% Ti) and 0.63 from that at 242 cm⁻¹ (56% Ni, 31% Ti and 13% Sb). The lowest vibration that adds 0.1 or more is at 189 cm⁻¹ (65% Ni and 35% Ti), and adds 0.18. The polar vibrations' mean frequency, weighted by what each adds and taken over inverse squares, is 257 cm⁻¹.", "The lowest optical vibration's kinetic energy is 62% Sb and 19% Ti, and the highest one's 71% Ti, 18% Sb and 10% Ni."], "on_the_method": {"known_error": "In our tests against measurements, in r²SCAN, electronic permittivities over 5, in transition metals' compounds, were typically 16% too high (12 crystals), and static ones from 20 to 40 were 16% off (20, mostly measured at room temperature)."}}, "run_times": {"this_property": ["r²SCAN DFPT Γ-point phonons, permittivity and Born charges with their ground state (12 atoms, 200 k-points, further k-points of its own for the field's response): 89 s on 16 vCPUs (AMD EPYC)."]}}